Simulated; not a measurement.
{"formula": "Sb2Se3", "space_group": "Pnma", "property": "a dopant's or impurity's charge states, levels and formation energy", "of": {"defect": "Na on Sb's site", "site": ["Sb", "4c", 0.0304, 0.25, 0.171]}, "series": ["Guests on Sb's site in Sb2Se3 (Pnma)", "Na on Sb's site in different crystals"], "results": {"r²SCAN+rVV10": {"method": {"name": "r²SCAN+rVV10 supercell at one k-point, searched from several starting structures in PBEsol, corrected for its size, and set against HSE06's band edges, with the energies of the states that are stable or nearly so from a larger supercell of 120 atoms at four k-points", "program": "VASP 6.6.1 for the supercells and the alignment of the band edges, and our DFT code for the host's permittivities, gap in HSE06 and competing phases, with our own scripts for the search, the relaxations and the size correction", "known_error": "As it's run here, against 16 measured levels of s and p elements on a site (12 in Si or Ge), this method was 0.09 eV off on average, or 7% of the gap (34% at worst), where guessing mid-gap is 31% off. That passed our mark. It gave no value for 2 more. The tests of the method as it's run here weren't blind: the calculation, and our rules for which values count, were refined after results on those cases had been seen, though nothing was fitted to them. Formation energies were checked only for 8 interstitial 3d metals in Si, and were 0.43 eV (16%) from measured ones on average, and mostly too low.", "formation_energies": "They are VASP's, all raised by 0.04 eV, which is our DFT code's difference from it on single points at a charge of −2, each with its own elements. That is because VASP's PAW files here are lighter."}, "values": {"host_band_gap_in_HSE06_eV": 1.41, "stable_charges": [0, -2], "further_charges_may_be_stable": true, "transition_levels": [{"charges": "0/-2", "above_valence_band_eV": 0.38, "below_conduction_band_eV": 1.03}], "formation_energy_with_fermi_level_at_valence_band_top_eV": {"0": 0.81, "-1": 1.52, "-2": 1.57}, "formation_energy_with_fermi_level_in_mid_gap_eV": 0.16, "growth_for_these_energies": {"favours_the_defect": "most", "chemical_potentials_from_elements_at_0_K_eV": {"Na": -2.28}, "in_equilibrium_with": ["solid SbSe₂ (structure by analogy)", "solid NaSbSe₂ (structure by analogy)"]}}, "bader_charges": {"method": "Bader's partition of r²SCAN+rVV10's density in our DFT code, on VASP's structures and spins, in units of e. They are usually much smaller than formal charges.", "by_the_cell's_charge": {"0": {"guest": 0.86, "atom_that_it_replaces": 1.01, "nearest_neighbours": [{"element": "Se", "count": 7, "mean_charge": -0.65, "in_the_perfect_crystal": -0.67}]}, "−2": {"atom_that_it_replaces": 1.01, "nearest_neighbours": [{"element": "Se", "count": 6, "mean_charge": -0.78, "in_the_perfect_crystal": -0.68}]}}}, "second_code": {"method": "Our DFT code repeated the stable states in r²SCAN+rVV10 as single points on VASP's structures and spins, with its own PAW files and its own energies of the elements. It then searched each for a lower electronic state, with the spin free and the atoms held. The structures, the band edges, any change in a larger supercell and any hydrogen-like estimate are taken from the first calculation, so those aren't checked.", "levels_above_valence_band": {"(0/−2)": {"VASP_eV": 0.38, "dft_eV": 0.39, "difference_as_percent_of_the_gap": 0.8}}, "formation_energy_from_the_elements_in_mid_gap": {"VASP_eV": -1.45, "dft_eV": -1.41, "difference_as_percent": 2.8}, "search_by_charge": {"0": "It found no state more than 0.05 eV lower.", "−2": "It found no state more than 0.05 eV lower."}}}, "HSE06": {"method": {"name": "HSE06 supercell at one k-point, with the atoms relaxed from where r²SCAN+rVV10 left them after a search in PBEsol, and corrected for its size, with r²SCAN+rVV10's changes of energy in a larger supercell of 120 atoms at four k-points", "program": "Our DFT code, after the semilocal runs in VASP 6.6.1, with our own scripts for the search, the relaxations and the size correction", "known_error": "As it's run here, against 18 measured levels of s and p elements on a site (13 in Si or Ge), this method was 0.08 eV off on average, or 9% of the gap (36% at worst), and mostly too high, where guessing mid-gap is 32% off. That passed our mark. The tests of the method as it's run here weren't blind: the calculation, and our rules for which values count, were refined after results on those cases had been seen, though nothing was fitted to them."}, "values": {"host_band_gap_eV": 1.44, "stable_charges": [0, -2], "further_charges_may_be_stable": true, "transition_levels": [{"charges": "0/-2", "above_valence_band_eV": 0.47, "below_conduction_band_eV": 0.98}]}}, "DD-RSH-CAM": {"method": {"name": "DD-RSH-CAM supercell at one k-point, with the atoms relaxed from where r²SCAN+rVV10 left them after a search in PBEsol, and corrected for its size, with r²SCAN+rVV10's changes of energy in a larger supercell of 120 atoms at four k-points", "program": "Our DFT code, after the semilocal runs in VASP 6.6.1, with our own scripts for the search, the relaxations and the size correction", "known_error": "As it's run here, against 16 measured levels of s and p elements on a site (13 in Si or Ge), this method was 0.10 eV off on average, or 10% of the gap (42% at worst), and mostly too high, where guessing mid-gap is 31% off. That passed our mark. It gave no value for 2 more. The tests of the method as it's run here weren't blind: the calculation, and our rules for which values count, were refined after results on those cases had been seen, though nothing was fitted to them."}, "values": {"host_band_gap_eV": 1.37, "stable_charges": [0, -2], "further_charges_may_be_stable": true, "transition_levels": [{"charges": "0/-2", "above_valence_band_eV": 0.42, "below_conduction_band_eV": 0.96}]}}}, "formation_energy_from_the_elements_in_mid_gap": {"about": "The guest comes from its element at 0 K, and any atom that it replaces returns to its own, so no compound limits their chemical potentials. The Fermi level is in the middle of HSE06's gap, and each method has its own lowest charge there. The elements have r²SCAN's structures and magnetic orders in each method, but for weak moments and moves worth under 0.05 eV, and any change that r²SCAN found in a larger supercell is added in each. Unless it's noted otherwise, the r²SCAN and rev-vdW-DF2 values are VASP's, shifted by our DFT code's difference from it on single points in r²SCAN. The HSE06 value comes from the same code and supercells as its levels, with no dispersion forces. The rev-vdW-DF2 value comes from single points in VASP on r²SCAN's structures and spins, at each charge within 0.5 eV of the lowest in r²SCAN. HSE06's and rev-vdW-DF2's formation energies haven't been checked against measurements.", "r²SCAN+rVV10": {"program": "VASP, shifted towards our DFT code", "charge": -2, "energy_eV": -1.41}, "HSE06": {"program": "our DFT code", "charge": -2, "energy_eV": -1.25, "by_charge_with_fermi_level_at_valence_band_top_eV": {"0": -0.74, "−2": 0.19}}, "rev-vdW-DF2": {"program": "VASP, shifted towards our DFT code", "charge": -2, "energy_eV": -1.06}, "agreement": {"on_the_sign": "they agree", "spread_eV": 0.35, "spread_as_percent_of_the_mean_size": 28}}, "explaining_quantities": {"about": "These are for the first supercell, and the charges that came out stable, except those whose energy is only an estimate. Each functional relaxes from the last one's structure, and stops once it's predicted to gain under 8 meV more (16 in r²SCAN, after its first step), so distances may be a few hundredths of an Å off its own minimum, or still the last one's. One k-point can split bonds that should be equal, by as much as 6% for a soft centre in a narrow gap, and so a splitting of that size doesn't show a real distortion. A guest's move off its site may be false too. Orbitals are Kohn–Sham ones at the supercell's one k-point, which misses the band edges, and count from that functional's own valence-band top with no correction for the cell's charge, so they aren't transition levels. The nearest atoms needn't all be bonded.", "host_band_edges_on_r²SCAN+rVV10's_structure_with_the_mean_potentials_aligned": {"r²SCAN+rVV10": {"valence_band_top_eV": 0.0, "conduction_band_bottom_eV": 1.09}, "HSE06": {"valence_band_top_eV": -0.21, "conduction_band_bottom_eV": 1.21}}, "host_static_permittivity_in_r²SCAN_principal_values": [12.8, 101.4, 108.6], "r²SCAN+rVV10": {"moments_and_shares": "within VASP's atomic spheres", "nearest_atoms_of_the_replaced_atom_Å": {"Se": [2.67, 2.68, 2.69, 3.2, 3.22, 3.25]}, "by_charge": {"0": {"nearest_atoms_Å": {"Se": [2.88, 2.93, 2.94, 3.04, 3.06, 3.28, 3.32]}, "guest_off_its_site_Å": 0.57, "largest_move_of_a_host_atom_Å": 0.74, "the_cell's_moment_μB": 0, "highest_filled_orbital": {"eV": -0.13, "percent_on_the_guest": 0}, "lowest_empty_orbital": {"eV": 1.14, "percent_on_the_guest": 0}}, "-2": {"nearest_atoms_Å": {"Se": [2.89, 2.95, 2.98, 3.0, 3.22, 3.26]}, "guest_off_its_site_Å": 0.21, "largest_move_of_a_host_atom_Å": 0.27, "the_cell's_moment_μB": 0, "highest_filled_orbital": {"eV": 0.0, "percent_on_the_guest": 0}, "lowest_empty_orbital": {"eV": 1.41, "percent_on_the_guest": 0}}}}, "HSE06": {"moments_and_shares": "Hirshfeld's and Voronoi's, in our DFT code", "nearest_atoms_of_the_replaced_atom_Å": {"Se": [2.64, 2.66, 2.67, 3.21, 3.25, 3.26]}, "by_charge": {"0": {"nearest_atoms_Å": {"Se": [2.9, 2.95, 2.97, 3.03, 3.06, 3.28, 3.34]}, "guest_off_its_site_Å": 0.59, "largest_move_of_a_host_atom_Å": 0.79, "the_cell's_moment_μB": 0, "highest_filled_orbital": {"eV": -0.14, "percent_on_the_guest": 0}, "lowest_empty_orbital": {"eV": 1.64, "percent_on_the_guest": 0}}, "-2": {"nearest_atoms_Å": {"Se": [2.88, 2.98, 2.99, 3.0, 3.23, 3.27]}, "guest_off_its_site_Å": 0.23, "largest_move_of_a_host_atom_Å": 0.28, "the_cell's_moment_μB": 0, "highest_filled_orbital": {"eV": 0.01, "percent_on_the_guest": 0}, "lowest_empty_orbital": {"eV": 1.79, "percent_on_the_guest": 0}}}}, "DD-RSH-CAM": {"moments_and_shares": "Hirshfeld's and Voronoi's, in our DFT code", "nearest_atoms_of_the_replaced_atom_Å": {"Se": [2.66, 2.67, 2.68, 3.2, 3.25, 3.25]}, "by_charge": {"0": {"nearest_atoms_Å": {"Se": [2.89, 2.94, 2.96, 3.04, 3.06, 3.27, 3.32]}, "guest_off_its_site_Å": 0.59, "largest_move_of_a_host_atom_Å": 0.78, "the_cell's_moment_μB": 0, "highest_filled_orbital": {"eV": -0.14, "percent_on_the_guest": 0}, "lowest_empty_orbital": {"eV": 1.54, "percent_on_the_guest": 0}}, "-2": {"nearest_atoms_Å": {"Se": [2.89, 2.98, 2.98, 3.0, 3.22, 3.26]}, "guest_off_its_site_Å": 0.23, "largest_move_of_a_host_atom_Å": 0.27, "the_cell's_moment_μB": 0, "highest_filled_orbital": {"eV": 0.0, "percent_on_the_guest": 0}, "lowest_empty_orbital": {"eV": 1.71, "percent_on_the_guest": 0}}}}}, "structure": {"host": {"relaxed_in": "r²SCAN+rVV10", "relaxed_by": "our DFT code", "cell": {"a": 12.011, "b": 3.989, "c": 11.609}, "sites": [["Sb", "4c", 0.0304, 0.25, 0.171], ["Sb", "4c", 0.3552, 0.25, 0.9615], ["Se", "4c", 0.0531, 0.25, 0.6286], ["Se", "4c", 0.2104, 0.25, 0.3061], ["Se", "4c", 0.3721, 0.25, 0.5542]], "starting_structure": "a measured one from the Crystallography Open Database"}, "defect_in_r²SCAN+rVV10": {"supercell_vectors_Å": [[0.0, 0.0, -11.609], [0.0, -11.966, 0.0], [-12.011, 0.0, 0.0]], "the_16_nearest_atoms_from_the_guest_by_charge_Å": {"0": [["Se", 1.9, 1.99, -0.86], ["Se", -1.32, 0.24, -2.61], ["Se", -0.61, -1.7, 2.33], ["Se", 1.73, -2.0, -1.49], ["Se", 2.74, 0.83, 1.09], ["Se", -0.48, 2.24, 2.34], ["Se", -3.3, 0.28, 0.21], ["Sb", 0.5, -3.83, -0.18], ["Sb", 0.53, 4.14, 0.14], ["Sb", 1.73, -1.86, 3.37], ["Sb", -0.08, -1.75, -3.84], ["Sb", 1.93, 2.28, 3.31], ["Sb", -1.62, 0.23, 4.3], ["Sb", -0.18, 2.17, -4.12], ["Sb", -4.11, -1.71, -1.61], ["Se", -1.38, -3.78, -2.62]], "-2": [["Se", 2.37, 0.02, 1.66], ["Se", -1.65, 0.04, -2.45], ["Se", 1.46, 2.18, -1.42], ["Se", 1.46, -2.19, -1.44], ["Se", -0.78, -1.94, 2.45], ["Se", -0.78, 2.0, 2.45], ["Se", -3.66, 0.03, 0.35], ["Sb", 0.25, 3.96, -0.03], ["Sb", 0.24, -3.97, -0.04], ["Sb", 1.65, -1.9, 3.38], ["Sb", 1.65, 1.92, 3.39], ["Sb", -0.46, -1.96, -3.81], ["Sb", -0.47, 2.05, -3.79], ["Sb", 4.11, 0.0, -2.34], ["Sb", -1.85, 0.05, 4.38], ["Se", 2.35, -3.97, 1.64]]}}}, "notes": {"on all the methods": ["Charges from 0 to −2 were calculated, in a supercell of 60 atoms whose images lie 11.6 Å apart. There, at one mean-value k-point, away from Γ, VASP relaxed 59 defect structures with PBEsol, and then, with r²SCAN+rVV10, the best at each charge that the defect held. A relaxation stops, often at its first step in the second functional, once it is predicted to gain under 4 meV more in the first or 8 meV in the second (16 after its first step), and that gain is counted. One that runs out of steps may have up to 50 meV left. The size correction (after Kumagai and Oba) uses a static permittivity of 13 to 109 by axis. Of the structures in PBEsol, 20 began from random distortions on the reported site, at charges of 0, −1 and −2. Where PBEsol left other forms near the best there, the lowest few were relaxed in r²SCAN+rVV10 too. Last, two in PBEsol began from the best structure of a nearby charge. That stage found no clearly lower state that is counted. Each of two sites of Sb had its own search through the charges. The numbers here are for the site Sb1, on which the defect costs least in r²SCAN+rVV10, to within 0.05 eV, at a charge of 0.", "No run was made at a positive charge, since the search stops where PBEsol shows no level of the defect's own for more holes, so such a state isn't ruled out.", "The levels on the other site are only for information, and are from r²SCAN+rVV10's energies in the first supercell, counted from HSE06's valence-band top. On Sb2 it costs 0.19 eV more in mid-gap, and has (0/−2) at 0.36 eV.", "This Na has no valence electron left to give once the defect's charge is −2, so at 0 the further holes are on the host's atoms.", "Only the nearest neighbours are listed, so longer bonds may be left out.", "An element's sites are numbered in the order in which the structure lists them.", "Every value leaves out spin–orbit coupling, which in r²SCAN+rVV10 narrows the host's gap by 0.09 eV (8%).", "The host was relaxed with its symmetry kept. On a coarser k-mesh that both codes took, VASP's gap with the supercell's PAW files differs from our DFT code's in HSE06 by −0.030 eV (−2.1%), and in DD-RSH-CAM by −0.054 eV (−4.0%). The conduction-band bottom is set by our DFT code's gap, so depths below it from VASP's cells would change by as much against VASP's own.", "DD-RSH-CAM's share of exact exchange comes from the electronic permittivity in r²SCAN, and wasn't made self-consistent. Fitted to the screening in the random-phase approximation on r²SCAN's bands, its inverse range is 1.19 Å⁻¹.", "The search can still miss a lower structure. In 91 settled defects of a random sample, twelve further random starting structures at each charge that they held lowered the least energy at some Fermi level by over 0.1 eV in 11, in r²SCAN's first supercell. The median of those falls was 0.4 eV (17% of the gap), and the largest 1.9 eV. Counting unstable charges too, 27 of 424 states fell by over 0.1 eV. This record's values include no such further random structures.", "To scale any error here, 0.1 eV is 7.1% of this crystal's gap in HSE06. The tests and other runs of ours that the methods' notes cite mostly used earlier builds of the programs."], "on r²SCAN+rVV10": ["Aligned by the mean electrostatic potential, HSE06's valence-band top lies 0.21 eV below r²SCAN+rVV10's, and its conduction-band bottom 0.12 eV above r²SCAN+rVV10's, whose gap is 1.09 eV with the supercell's settings. Unless it is said below, a deep level stays put while those edges move, so its depth changes by that edge's shift.", "With r²SCAN+rVV10, VASP also relaxed the states that are stable or nearly so in a larger supercell, of 120 atoms whose images lie 16.7 Å apart, and corrected them likewise. That changed their energies by −0.03 eV at 0, −0.03 eV at −1 and +0.01 eV at −2. In that cell they and the perfect crystal were last relaxed with four k-points in place of one, which by itself changed their energies by up to 0.01 eV, except that a state with a trapped or a widely spread carrier kept one, and takes that change from a state without it. The results include those changes, while the structures and the relaxation that follows a capture are the first cell's. Any other charge takes the change of the nearest one that was repeated. Counting from the valence-band top, the first cell alone gave (0/−2) at 0.36 eV.", "The level (0/−2) takes more than one electron at once (negative U), and there the charge −1 lies 0.33 eV higher.", "At a charge of −2, it has 6 Se at 2.89 to 3.26 Å, where Sb had 6 Se at 2.67 to 3.23 Å. At a charge of 0, it has 7 Se at 2.88 to 3.32 Å, where Sb had 6 Se at 2.67 to 3.23 Å, and lies 0.6 Å off the site, and 2 Se atoms have moved 0.6 to 0.7 Å off their sites, and two Se have formed a bond of 2.41 Å.", "The following capture's numbers are only for information, and aren't settled, since a carrier has a wide orbital, which so small a cell confines. At a charge of −1 the defect can capture a hole from the valence-band top, which frees 0.71 eV. The atoms then move, by 13.0 amu^½ Å in mass-weighted distance. Any error in HSE06's gap passes into these energies. This capture is at the level (0/−1), 0.71 eV above the valence-band top and 0.70 eV below the conduction-band bottom. That isn't among the levels above, since the state at a charge of −1 misses being stable by 0.33 eV where it comes nearest. In that state, with one unpaired electron, it has 6 Se at 2.91 to 3.19 Å, where Sb had 6 Se at 2.67 to 3.23 Å, and lies 0.3 Å off the site.", "With the Fermi level less than 0.63 eV below the conduction-band bottom its energy is below zero, so it would form until it had pushed the Fermi level back.", "The chemical potentials rest on energies at 0 K in r²SCAN+rVV10, by our DFT code, of the elements, the host and any competing phases, each relaxed within its symmetry and searched for lower magnetic states in small cells. Those phases were picked from lists of known and predicted crystals by earlier calculations and learned potentials' estimates, so one may have been missed. Unmeasured cells that seem to be only the host with a little of the guest weren't counted.", "The potentials depend on a compound of which our lists have no measured structure. If it isn't really so stable, the defect would usually cost less."], "on HSE06": ["Our DFT code then relaxed the perfect cell and three of the defect's structures in HSE06, on the same lattice but without dispersion forces. The perfect cell's atoms moved by up to 0.03 Å, which gained 0.14 eV, and the defect's structures were given the same moves beforehand. The valence-band top and the gap of 1.44 eV are HSE06's by our DFT code for the crystal's own cell, whose atoms were relaxed likewise, but on a k-mesh and with its symmetry kept. That widened the gap by 0.03 eV.", "At each structure's end our DFT code searched for a lower electronic state, with the net spin free. The atoms were held in that search, so it can miss a state that is lower only once they have moved. For the states that count it found none more than 0.03 eV lower.", "With r²SCAN+rVV10, VASP also relaxed the states that are stable or nearly so in a larger supercell, of 120 atoms whose images lie 16.7 Å apart, and corrected them likewise. That changed their energies by −0.03 eV at 0, −0.03 eV at −1 and +0.01 eV at −2. In that cell they and the perfect crystal were last relaxed with four k-points in place of one, which by itself changed their energies by up to 0.01 eV, except that a state with a trapped or a widely spread carrier kept one, and takes that change from a state without it. HSE06 wasn't run in that cell, and its energies at those charges are given the same changes. Any other charge takes the change of the nearest one that was repeated.", "As the Fermi level rises through the gap, the defect's charge goes from 0 to −2. (0/−2) lies 0.47 eV above the valence-band top and 0.98 eV below the conduction-band bottom. It takes more than one electron at once (negative U), and there the charge −1 lies 0.30 eV higher. No positive state was found to be stable in the gap.", "Counting from the valence-band top, the study from r²SCAN+rVV10's energies, in HSE06's gap of 1.41 eV on r²SCAN's structure, has (0/−2) at 0.38 eV.", "At a charge of −2, it has 6 Se at 2.88 to 3.27 Å, where Sb had 5 Se at 2.64 to 3.23 Å. At a charge of 0, it has 7 Se at 2.90 to 3.34 Å, where Sb had 4 Se at 2.64 to 3.23 Å, and lies 0.6 Å off the site, and one Se atom has moved 0.8 Å off its site, and two Se have formed a bond of 2.39 Å.", "The defect's own relaxation in HSE06 gained 0.04 eV at 0, 0.02 eV at −1 and 0.02 eV at −2.", "The following capture's numbers are only for information, and aren't settled, since one of its two states isn't counted as stable. At a charge of −1 the defect can capture a hole from the valence-band top, which frees 0.77 eV. The atoms then move, by 13.3 amu^½ Å in mass-weighted distance, and give 0.82 eV to phonons, which is more than that, so it gives off no light. Of that relaxation, 0.06 eV is the correction for the cell's size, mostly for the ions' polarisation beyond it. The motion and its forces are only those within the cell. Any error in HSE06's gap passes into these energies. So this capture's relaxation probably includes a step from one well to another, which one pair of parabolas doesn't describe, and no phonon energy, Huang–Rhys factor, barrier or width is given. This capture is at the level (0/−1), 0.77 eV above the valence-band top and 0.68 eV below the conduction-band bottom. That isn't among the levels above, since the state at a charge of −1 misses being stable by 0.30 eV where it comes nearest. In that state, with one unpaired electron and 60% of the atoms' spin on eight Se, it has 6 Se at 2.92 to 3.20 Å, where Sb had 5 Se at 2.64 to 3.23 Å, and lies 0.3 Å off the site."], "on DD-RSH-CAM": ["Our DFT code then relaxed the perfect cell and three of the defect's structures in DD-RSH-CAM, on the same lattice but without dispersion forces. The perfect cell's atoms moved by up to 0.03 Å, which gained 0.07 eV, and the defect's structures were given the same moves beforehand. The valence-band top and the gap of 1.37 eV are DD-RSH-CAM's by our DFT code for the crystal's own cell, whose atoms were relaxed likewise, but on a k-mesh and with its symmetry kept. That widened the gap by 0.02 eV. DD-RSH-CAM's share of exact exchange falls from 100% at short range to 7% at long range, which is the inverse of the crystal's electronic permittivity, and is half way between at 0.4 Å.", "At each structure's end our DFT code searched for a lower electronic state, with the net spin free. The atoms were held in that search, so it can miss a state that is lower only once they have moved. For the states that count it found none more than 0.03 eV lower.", "With r²SCAN+rVV10, VASP also relaxed the states that are stable or nearly so in a larger supercell, of 120 atoms whose images lie 16.7 Å apart, and corrected them likewise. That changed their energies by −0.03 eV at 0, −0.03 eV at −1 and +0.01 eV at −2. In that cell they and the perfect crystal were last relaxed with four k-points in place of one, which by itself changed their energies by up to 0.01 eV, except that a state with a trapped or a widely spread carrier kept one, and takes that change from a state without it. DD-RSH-CAM wasn't run in that cell, and its energies at those charges are given the same changes. Any other charge takes the change of the nearest one that was repeated.", "As the Fermi level rises through the gap, the defect's charge goes from 0 to −2. (0/−2) lies 0.42 eV above the valence-band top and 0.96 eV below the conduction-band bottom. It takes more than one electron at once (negative U), and there the charge −1 lies 0.25 eV higher. No positive state was found to be stable in the gap.", "Counting from the valence-band top, the study from r²SCAN+rVV10's energies, in HSE06's gap of 1.4 eV, has (0/−2) at 0.38 eV. That puts (0/−2) 1.03 eV below HSE06's conduction-band bottom.", "At a charge of −2, it has 6 Se at 2.89 to 3.26 Å, where Sb had 5 Se at 2.65 to 3.23 Å. At a charge of 0, it has 7 Se at 2.89 to 3.32 Å, where Sb had 5 Se at 2.65 to 3.23 Å, and lies 0.6 Å off the site, and 2 Se atoms have moved 0.6 to 0.8 Å off their sites, and two Se have formed a bond of 2.39 Å.", "The defect's own relaxation in DD-RSH-CAM gained 0.03 eV at 0, 0.01 eV at −1 and 0.01 eV at −2.", "The following capture's numbers are only for information, and aren't settled, since one of its two states isn't counted as stable. At a charge of 0 the defect can capture an electron from the conduction-band bottom, which frees 0.70 eV. The atoms then move, by 13.3 amu^½ Å in mass-weighted distance, and give 0.85 eV to phonons, which is more than that, so it gives off no light. Of that relaxation, 0.08 eV is the correction for the cell's size, mostly for the ions' polarisation beyond it. The motion and its forces are only those within the cell. By the forces that set off that motion, the phonons' mean energy is 10 meV, and so the Huang–Rhys factor is 88. The two states' parabolas cross 0.01 eV up, which is the classical barrier to capture without light. Any error in DD-RSH-CAM's gap passes into these energies. This capture is at the level (0/−1), 0.67 eV above the valence-band top and 0.70 eV below the conduction-band bottom. That isn't among the levels above, since the state at a charge of −1 misses being stable by 0.25 eV where it comes nearest. In that state, with one unpaired electron and 58% of the atoms' spin on eight Se, it has 6 Se at 2.91 to 3.19 Å, where Sb had 5 Se at 2.65 to 3.23 Å, and lies 0.3 Å off the site."]}, "run_times": ["HSE06 single point, with a search for lower states, in our DFT code, 2 runs (60 atoms): 171 to 978 s each on 8 vCPUs (Intel Xeon).", "HSE06 relaxation, with a search for lower states, in our DFT code, 4 runs (60 atoms): 273 to 1,513 s each on 8 vCPUs (AMD EPYC, Intel Xeon).", "HSE06 band edges of the host in our DFT code (20 atoms): 21 s on 16 vCPUs (AMD EPYC).", "HSE06 relaxation of the host's own cell in our DFT code (20 atoms): 90 s on 8 vCPUs (AMD EPYC).", "HSE06 band edges of the host in our DFT code (20 atoms): 42 s on 8 vCPUs (Intel Xeon).", "DD-RSH-CAM single point, with a search for lower states, in our DFT code, 2 runs (60 atoms): 417 to 893 s each on 8 vCPUs (AMD EPYC, Intel Xeon).", "DD-RSH-CAM relaxation, with a search for lower states, in our DFT code, 4 runs (60 atoms): 634 to 2,381 s each on 8 vCPUs (AMD EPYC, Intel Xeon).", "DD-RSH-CAM band edges of the host in our DFT code (20 atoms): 33 s on 16 vCPUs (AMD EPYC).", "DD-RSH-CAM relaxation of the host's own cell in our DFT code (20 atoms): 147 s on 8 vCPUs (AMD EPYC).", "DD-RSH-CAM band edges of the host in our DFT code (20 atoms): 92 s on 8 vCPUs (AMD EPYC).", "HSE06 single point of a reference in our DFT code, 2 runs (1 to 2 atoms): 14 to 18 s each on 8 vCPUs (AMD EPYC).", "r²SCAN+rVV10 single point, with a search for lower states, in our DFT code, 3 runs (60 atoms): 96 to 218 s each on 8 vCPUs (AMD EPYC, Intel Xeon).", "r²SCAN+rVV10 single point of a reference in our DFT code, 2 runs (1 to 2 atoms): 5 to 10 s each on 8 vCPUs (AMD EPYC, Intel Xeon)."]}